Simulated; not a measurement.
{"formula": "YCuSe2", "space_group": "P2/m", "property": "point defect", "of": {"defect": "Y on Cu's site"}, "method": {"name": "r²SCAN supercell at one k-point, searched from several starting structures in PBEsol, corrected for its size, and set against HSE06's band edges", "program": "VASP 6.6.1, with our DFT code for the band edges and the permittivity, and pydefect 0.10.1 for the correction"}, "notes": ["Charges from +2 to −2 were calculated, in a supercell of 48 atoms whose images lie 9.5 Å apart. There, at one mean-value k-point, away from Γ, VASP relaxed 20 defect structures with PBEsol, and then, with r²SCAN, the best at each charge that the defect held. A relaxation stops, often at its first step in the second functional, once it is predicted to gain under 4 meV more in the first or 8 meV in the second, and that gain is counted. One that runs out of steps may have up to 50 meV left. The size correction (after Kumagai and Oba) uses a static permittivity of 11.6 to 17.1 by axis.", "The remaining notes are on the crystal's structure and ground state.", "r²SCAN puts Cu's and Ag's filled d levels too high, so such a compound's gap is typically 0.6 to 1.1 eV too narrow, and can close."], "caution": "Some of these results are doubtful; see the notes after them.", "structure": {"cell": {"a": 6.448, "b": 4.07, "c": 7.048, "beta": 91.22}, "sites": [["Y", "1a", 0, 0, 0], ["Y", "1f", 0, 0.5, 0.5], ["Cu", "2m", 0.3663, 0, 0.3397], ["Se", "2m", 0.2532, 0, 0.6718], ["Se", "2n", 0.2557, 0.5, 0.1711]], "relaxed_in": "r²SCAN", "starting_structure": "a calculated one from the Alexandria database"}, "values": {"host_band_gap_eV": 1.61, "stable_charges": [2, 1, 0], "further_charges_may_be_stable": true, "transition_levels": [{"charges": "+2/+1", "above_valence_band_eV": 1.42, "below_conduction_band_eV": 0.19}, {"charges": "+1/0", "above_valence_band_eV": null, "below_conduction_band_eV": null}], "formation_energy_with_fermi_level_at_valence_band_top_eV": {"+2": 1.32, "+1": 2.75, "0": null}, "formation_energy_with_fermi_level_in_mid_gap_eV": 2.93, "growth_for_these_energies": {"favours_the_defect": "most", "chemical_potentials_from_elements_at_0_K_eV": {"Y": -4.78, "Cu": 0.0}, "in_equilibrium_with": ["the phases into which the crystal would decompose, in its place", "elemental Cu", "solid Cu₃Se₂ from the Materials Project", "solid Y₂Se₃ from the Materials Project"]}, "unpaired_electrons": {"+2": 0, "+1": 1}, "capture_of_a_carrier": {"charge_before": 1, "captures": "hole", "zero_phonon_line_eV": 1.42, "relaxation_energy_eV": 0.18, "mean_phonon_energy_meV": 23, "huang_rhys_factor": 7.8, "classical_barrier_to_nonradiative_capture_eV": 2.21, "emission_peak_if_radiative_eV": 1.25, "emission_width_at_300_K_eV": 0.23}}, "ground_state": {"method": "r²SCAN", "program": "our DFT code", "energy_above_hull_meV_per_atom": 7, "magnetic_order": "none"}, "notes_on_the_results": {"notes": ["Aligned by the mean electrostatic potential, HSE06's valence-band top lies 0.48 eV below r²SCAN's, and its conduction-band bottom 0.07 eV above r²SCAN's, whose gap is 1.05 eV with the supercell's settings. Unless it is said below, a deep level stays put while those edges move, so its depth changes by that edge's shift.", "The level (+1/0) isn't given: a further electron may well be held like the one before it, but this method can't show how deeply. It isn't known whether the defect can turn negative.", "At a charge of +2, it has 4 Se at 2.59 to 2.73 Å and 1 Cu at 3.05 Å, where Cu had 4 Se at 2.46 Å and 1 Cu at 2.81 Å, and lies 0.5 Å off the site. At a charge of +1, with one unpaired electron and 43% of the atoms' spin on two Y, it has 4 Se at 2.61 to 2.74 Å and 1 Cu at 3.01 Å, where Cu had 4 Se at 2.46 Å and 1 Cu at 2.81 Å, and lies 0.5 Å off the site.", "These energies put the crystal 7 meV per atom above its competing phases of other formulas, which is within the functional's error, so it is taken as level with them, which narrows the chemical potentials' range or fixes them.", "At a charge of +1 the defect can capture a hole from the valence-band top, which frees 1.42 eV. The atoms then move, by 1.8 amu^½ Å in mass-weighted distance, and give 0.18 eV to phonons, so the emission peaks at 1.25 eV. Of that relaxation, 0.09 eV is the correction for the cell's size, mostly for the ions' polarisation beyond it. The motion and its forces are only those within the cell. By the forces that set off that motion, the phonons' mean energy is 23 meV, and so the Huang–Rhys factor is 7.8. That makes the band 0.15 eV wide at half its height in the cold, and 0.23 eV at 300 K. The two states' parabolas cross 2.2 eV up, which is the classical barrier to capture without light. Any error in HSE06's gap passes into these energies. Stiff modes rule the phonons' mean energy, so the Huang–Rhys factor is a lower bound. In our tests in GaN, this method's emission peaks were 0.15 to 0.9 eV too low.", "These further numbers aren't settled. By r²SCAN's own states, at +2, +1, 0, −1 and −2, (+1/0) lies 0.11 eV inside the conduction band. A carrier in a wide orbital is counted from its band edge there, and moves with it from r²SCAN to HSE06. The energy of so spread an electron depends on the cell. At its one k-point, the perfect crystal's lowest empty level lies 0.42 eV above the conduction-band bottom.", "These numbers aren't settled, and are only for information. With the Fermi level at the valence-band top, the formation energy came out at 4.33 eV or less at a charge of 0. A bound isn't a run's energy, but that of the next charge with a weakly bound carrier added.", "With the Fermi level at the valence-band top, the formation energy is 6.42 eV at a charge of −1 and 8.67 eV at −2. By these runs those charges are never stable, and in a larger cell the defect may not keep them.", "Only the nearest neighbours are listed, so longer bonds may be left out. Where Y has a partly filled d shell, its levels are less sure, since r²SCAN misplaces such a shell.", "Another form of this crystal is 4 meV per atom lower, so this one may be unstable to a distortion that this supercell can't hold."], "on_the_method": {"known_error": "This sort of defect wasn't checked systematically, but donors' levels deeper than 0.1 eV were 0.4 eV from measured ones on average, and anion vacancies' 0.6 eV; formation energies were 0.5 eV off for Schottky and Frenkel pairs, nearly all in halides, and a like calculation of neutral oxygen vacancies was 0.8 eV off."}}, "run_times": {"this_property": ["Our DFT code, r²SCAN single point (8 atoms, 48 k-points): 9 s on 4 vCPUs (Intel Xeon).", "Our DFT code, HSE06 single point with band energies (8 atoms, 105 k-points, bands at 3 k-points): 3.4 min on 16 vCPUs (Intel Xeon).", "Our DFT code, r²SCAN single point with band energies (8 atoms, 96 k-points, bands at 4 k-points): 24 s on 4 vCPUs (Intel Xeon).", "Our DFT code, r²SCAN DFPT Γ-point phonons, permittivity and Born charges with their ground state (8 atoms, 128 k-points, 432-point k-mesh for the density and further k-points of its own for the field's response): 4.1 min on 16 vCPUs (Intel Xeon).", "pydefect, finite-size charge corrections, 21 runs: 1 to 3 s each on 4 vCPUs, summing to 54 s.", "Its runs, timed or not, include those on the perfect crystal, and any on an element, but not those behind its hull of competing phases."]}}